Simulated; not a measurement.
{"formula": "La2Mg6Zn3", "space_group": "P-62m", "property": "orbital make-up of the electronic states", "method": {"name": "r²SCAN, with Löwdin's projections of the states", "program": "our DFT code", "known_error": "In our tests on 61 crystals, our DFT code and VASP agreed within 0.05 eV on a centre and 1 point on a share nine times in ten, but another choice of orbitals often changes a share by 10 to 60% of itself, and typically moves a centre by 0.1 eV, or by 0.3 for an early metal's d and 0.7 for a metal's p."}, "notes": ["Our DFT code projects the states on free atoms' orbitals, made orthogonal by Löwdin's method, and our own script averages over energy, so counts and shares are approximate.", "A shell's centre is the mean energy of the middle 80% of its filled states, over all its element's atoms, and its marks are the means around their 10% and 90% points. Its count includes its share of the bonds, so a formally empty shell has one too.", "In our tests against measurement (in arXiv:1505.05245 and arXiv:2007.11150), r²SCAN put the d states of Zn and Cd 1.6 to 3.2 eV too high.", "Energies are from the Fermi level, and states are counted down to −12 eV, or −17 for La 5d and Zn 3d. A shell may have gaps between its marks, so its centre is a mean and needn't be a level. Weight in a distant band can pull a mark far out, and the centre too.", "Densities of states are of both spins, and are converged to about 5%, except beside narrow peaks and in dips. Those at the Fermi level are averaged over about 0.1 eV, so beside a steep edge they take in its tail.", "The d shell of La is wide enough to take in part of the neighbours' states, so its weight in the filled states and at the Fermi level can be too high.", "The f shell of La is empty in the free atom, so its count is mixed in from other states, and its weight in the filled states and at the Fermi level depends much on the projection."], "caution": "Some of these results are doubtful; see the notes after them.", "values": {"filled_shells": {"La 5d": {"electrons_per_atom": 2.8, "centre_eV": -1.34, "lower_mark_eV": -4.2, "upper_mark_eV": -0.2}, "La 4f": {"electrons_per_atom": 0.1, "centre_eV": -0.94, "lower_mark_eV": -3.2, "upper_mark_eV": -0.1}, "Zn 3d": {"electrons_per_atom": 10.0, "centre_eV": -7.25, "lower_mark_eV": -7.3, "upper_mark_eV": -7.2}}, "states_at_the_fermi_level_per_eV_per_atom": 0.56, "mean_states_per_eV_per_atom_in_ranges_from_the_fermi_level": {"−1.5 to 0 eV": 0.58, "−0.3 to 0 eV": 0.67, "0 to 0.3 eV": 0.58, "0 to 1.5 eV": 0.49}, "shares_at_the_fermi_level_percent": {"La 5d": 46, "La 4f": 4, "the rest": 50}, "states_at_the_fermi_level_per_eV_per_atom_of_its_element": {"La 5d": 1.42, "La 4f": 0.11, "Zn 3d": 0.008}}, "structure": {"cell": {"a": 8.601, "c": 4.176}, "sites": [["La", "2c", "1/3", "2/3", 0], ["Mg", "3f", 0.2029, 0, 0], ["Mg", "3g", 0.702, 0, 0.5], ["Zn", "3g", 0.3911, 0, 0.5]], "relaxed_in": "r²SCAN", "starting_structure": "a calculated one from the Alexandria database"}, "ground_state": {"method": "r²SCAN", "program": "our DFT code", "energy_above_hull_meV_per_atom": 91, "magnetic_order": "none"}, "notes_on_the_results": {"notes": ["Within 1.5 eV of the Fermi level the density of states, per eV and atom and averaged over about 0.1 eV, is highest (0.91) at the upper end of that range. Within 1.5 eV of the Fermi level it is lowest (0.26) at +1.30 eV.", "The rest of the states lies in shells that aren't named, such as most elements' outer s, or in no orbital, as between the atoms. At the Fermi level it is so large that the named shells are a poor description. Most metals' empty p shells aren't projected on, so their neighbours' counts and shares take in part of that weight."]}, "run_times": {"this_property": ["Our DFT code, r²SCAN single point with density of states (11 atoms, 225 k-points, 1,296-point k-mesh for the density of states): 28 s on 16 vCPUs (AMD EPYC)."]}}